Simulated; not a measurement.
{"property": "core-level binding energies and their shifts (XPS)", "surface": "bare anatase TiO₂(101)", "species": "H2O2 (hydrogen peroxide), adsorbed whole. 1 of its O is bonded to 1 Ti of the surface. It donates 2 hydrogen bonds.", "structure_from": "r²SCAN+rVV10 in our DFT code relaxed it, after a search with a learned potential. It's the lowest structure found in which the adsorbate stays whole, and its reactions, which may lead lower, weren't searched for. In that functional it lies at -1.09 eV from the clean slab and the free adsorbate.", "series": ["Core levels after adsorption of oxidants on bare anatase TiO₂(101), changing the oxidant", "Core levels after adsorption of H2O2 on bare oxides, changing the oxide"], "slab": "The slab was cut from the bulk crystal, with 4 corrugated layers, of which the lowest is held. Its back is bare and relaxed. Here its cell has 98 O, 48 Ti and 2 H in all, on 1.16 nm², which makes 0.86 of the added species per nm².", "definition": "A binding energy is the energy that takes one electron out of that atom's core shell, with the other electrons relaxed and the nuclei held, as in the main line of an X-ray photoelectron spectrum (XPS). It counts from the clean face's vacuum level, with the substrate's own lines held where they are on the clean face, as spectra are aligned in practice. A measured spectrum counts from the sample's Fermi level, and so lies several eV lower, so it's the distances between the lines here, the substrate's included, that compare with one. A shift is this line less the other, so that a positive one is a higher binding energy. Its initial-state part is the change in the depth of the shell's Kohn–Sham level without a hole, and its final-state part is the rest, which is negative where the hole is better screened. Satellites, multiplets and vibrations are left out.", "method": "Plane-wave PAW DFT in VASP 6.6.1, in r²SCAN, HSE06 and PBEsol, all on that one structure, with a cutoff of 450 eV, real-space projectors, Gaussian smearing of 0.05 eV, the Γ point, and the Coulomb kernel cut off across the vacuum. The PAW files are O, Ti_sv and H. Each energy is the difference of two self-consistent total energies, with and without the hole (ΔSCF). The hole is spherical and has no spin, and the rest of the core is frozen. The runs have no spin. The electron leaves the slab. Our own classical correction turns the thin slab, with a hole in every cell, into a thick solid with one hole. It treats the hole as a charge in a layered dielectric (after Komsa and Pasquarello, Phys. Rev. Lett. 110, 095505, 2013), whose permittivity is the slab's own answer to a field in r²SCAN. With a hole the bands' fillings are held, with few or no empty bands, so VASP's warnings of too few bands and of their order are expected. The energy is minimised until a step gains under 3 meV, or for at most 16 steps (twice, if those still gain over 30), in PBEsol from the ground state's orbitals, and then in each other functional from the last one's. That aims at the state which grows out of the ground state, though where the hole pulls an empty level down, electrons can drift into it. Charges are Bader's, from critic2, and count the hole's own. They're only a rough guide to a shift, since a hole makes its atom's basin swell, and the border between two atoms of one element moves easily. So a species' gain of Bader electrons overstates what the hole draws from the slab, most of all where its atom is bonded to the surface. A bond here is a distance within about 0.4 Å of the sum of two covalent radii.", "scale": "The calculation gives only differences, so each functional is made to match one measured line of each element, which no shift depends on: O 1s at 539.9 eV in H2O gas (as given by Ozaki et al., 2016); Ti 2p3/2 at 453.8 eV from the Fermi level in titanium (as given by the X-Ray Data Booklet), with HSE06 made to match r²SCAN on TiCl4 gas instead. ", "known_errors": "Our lab check was on OH, water and small molecules on oxides, half of them on TiO₂. r²SCAN missed 14 measured shifts between two lines of one element in one sample by 0.30 eV on average, or 11% of their mean size (HSE06 by 0.31 eV and PBEsol by 0.29 eV), and by 1.1 at most, and had the right sign in 14 of the 14 of 0.2 eV or more. It missed 4 distances between lines of unlike elements by 0.34 eV on average, or 0.16% (HSE06 by 0.26 eV and PBEsol by 0.53 eV), and by 0.5 at most. That met our own marks. A transition metal's own line in a compound is less sure: r²SCAN missed 6 measured shifts of Ti, Cr, Fe and Co between gases by 0.45 eV on average, or 18% (HSE06 by 0.30 eV). The scale of Ti is set in a metallic crystal, and carries over to other materials less well. On such scales r²SCAN's binding energies of gases were off from measurements by -0.1 to +0.1 eV for Sn, -1.2 to -0.3 eV for Ti, -1.1 to -0.3 eV for Cr, +0.3 to +0.4 eV for Fe and +0.2 to +0.9 eV for Co (at most 0.3%), and no other element was tested. A distance between such a line and another element's has that error too, and shifts between like compounds should be surer. On the molecules by which we chose the PAW files, r²SCAN's shifts differed on average from those of all-electron PySCF, whose whole core relaxes, by 0.03 eV for O (2%; 8 molecules; 0.05 eV in the final-state part alone) and 0.09 eV for Ti (3%; 3 molecules; 0.10 eV in the final-state part alone). In tests on a few insulators and semiconductors, a line moved by 0.03 eV on average and 0.16 at most with the holes twice as far apart, at the same coverage (21 holes, in PBEsol); by 0.03 eV on average and 0.10 at most with a thicker slab (9 holes, in PBEsol); by 0.01 eV on average and 0.08 at most with a finer k-mesh (15 holes, in PBEsol); by 0.03 eV on average and 0.13 at most with a cutoff of 600 eV and exact projectors (9 holes, in r²SCAN). Between our thin slabs of one compound, the distance of the substrate's own lines from each other varies by up to about 0.4 eV (0.7 in SrTiO₃). No shift of a surface species from a free molecule was checked against measurements, and such a one also has the error of the face's vacuum level. The lines are for this coverage, and include the field of the species in the other cells. In three PBEsol tests outside metals, a quarter of the coverage moved a line by 0.14 to 0.37 eV, or 14 to 27% of the species' change to the vacuum level. A line also depends on its structure: bonds 0.02 Å shorter moved one molecule's Hf 4f by 0.22 eV.", "substrate": {"about": "Its own lines are of a hole on one atom near the clean slab's middle, which is only 6 Å under its outermost atoms, moved by their initial-state shifts to the mean of that element's atoms there.", "binding_energy_eV": {"Ti 2p3/2": {"r²SCAN": 463.4, "HSE06": 463.7, "PBEsol": 462.98}, "O 1s": {"r²SCAN": 535.58, "HSE06": 535.64, "PBEsol": 535.67}}, "electronic_permittivity_in_the_slab's_middle_in_r²SCAN": 5.3, "change_of_the_vacuum_level_from_the_clean_face's_in_r²SCAN_eV": 0.15}, "lines": [{"line": "O 1s", "atom": "O1", "which_is": "O in H2O2, bonded to H and O, and to Ti of the surface", "atoms_like_it_with_itself": 1, "bond_lengths_ang": {"H": [0.98], "O": [1.44], "surface Ti": [2.25]}, "hydrogen_bonds": ["donated to O, 2.17 Å from the H"], "height_over_the_clean_face's_outermost_heavy_atom_ang": 1.2, "doubt": "Its energy was slow to settle, probably as electrons drifted into a level that the hole pulls down. So every functional's value may include some or all of that transfer, and a measured line may be split, or lie higher. ", "binding_energy_eV": {"r²SCAN": 539.88, "HSE06": 539.99, "PBEsol": 539.84}, "shifts": [{"from": "the substrate's own line", "eV": {"r²SCAN": 4.3, "HSE06": 4.34, "PBEsol": 4.17}, "initial-state_part_in_r²SCAN_eV": 2.29, "final-state_part_in_r²SCAN_eV": 2.01}, {"from": "free H2O2's O bonded to H and O", "eV": {"r²SCAN": -1.0, "HSE06": -0.91, "PBEsol": -1.13}, "initial-state_part_in_r²SCAN_eV": 1.27, "final-state_part_in_r²SCAN_eV": -2.27}], "in_r²SCAN": {"bader_charge_without_and_with_the_hole_e": [-0.7, -0.48], "species'_gain_of_bader_electrons_with_the_hole": 0.22, "correction_for_the_hole's_images_already_included_eV": 3.38}}, {"line": "O 1s", "atom": "O2", "which_is": "O in H2O2, bonded to H and O", "atoms_like_it_with_itself": 1, "bond_lengths_ang": {"H": [0.99], "O": [1.44]}, "hydrogen_bonds": ["donated to O, 1.79 Å from the H"], "height_over_the_clean_face's_outermost_heavy_atom_ang": 1.9, "doubt": "Its energy was slow to settle, probably as electrons drifted into a level that the hole pulls down. So every functional's value may include some or all of that transfer, and a measured line may be split, or lie higher. ", "binding_energy_eV": {"r²SCAN": 539.02, "HSE06": 539.24, "PBEsol": 538.92}, "shifts": [{"from": "the substrate's own line", "eV": {"r²SCAN": 3.44, "HSE06": 3.6, "PBEsol": 3.25}, "initial-state_part_in_r²SCAN_eV": 1.42, "final-state_part_in_r²SCAN_eV": 2.02}, {"from": "free H2O2's O bonded to H and O", "eV": {"r²SCAN": -1.85, "HSE06": -1.65, "PBEsol": -2.05}, "initial-state_part_in_r²SCAN_eV": 0.4, "final-state_part_in_r²SCAN_eV": -2.25}], "in_r²SCAN": {"bader_charge_without_and_with_the_hole_e": [-0.58, -0.34], "species'_gain_of_bader_electrons_with_the_hole": 0.29, "correction_for_the_hole's_images_already_included_eV": 3.38}}, {"line": "Ti 2p3/2", "atom": "Ti3", "which_is": "surface Ti bonded to 5 O, and to O of the species", "atoms_like_it_with_itself": 1, "bond_lengths_ang": {"O": [1.82, 1.85, 1.96, 1.98, 2.08], "species O": [2.25]}, "height_over_the_clean_face's_outermost_heavy_atom_ang": -0.7, "binding_energy_eV": {"r²SCAN": 463.42, "HSE06": 463.7, "PBEsol": 462.99}, "shifts": [{"from": "the substrate's own line", "eV": {"r²SCAN": 0.02, "HSE06": 0.0, "PBEsol": 0.01}, "initial-state_part_in_r²SCAN_eV": -0.18, "final-state_part_in_r²SCAN_eV": 0.2}], "in_r²SCAN": {"bader_charge_without_and_with_the_hole_e": [2.3, 2.1], "correction_for_the_hole's_images_already_included_eV": 3.02}}], "agreement_of_the_functionals": {"shifts_whose_sign_they_agree_on": 4, "shifts_whose_sign_they_disagree_on": 0, "other_shifts_within_0.1_eV_of_zero_in_one_or_more": 1, "their_mean_span": "0.23 eV, or 11% of the shifts' mean size"}, "clean_face's_top_atoms'_binding_energies_in_r²SCAN_eV": ["O bonded to 2 Ti, 0.0 Å deep: 535.58", "Ti bonded to 5 O, 0.9 Å deep: 463.26", "O bonded to 3 Ti, 0.6 Å deep: 535.92", "Ti bonded to 6 O, 1.4 Å deep: 463.46", "O bonded to 3 Ti, 1.4 Å deep: 535.66", "O bonded to 3 Ti, 2.4 Å deep: 536.18"], "structure": {"about": "In Å, with z along the outward normal. The atoms with lines are numbered, and the rest of the species and the slab's nearest atoms follow.", "cell_ang": [[11.325, 0.0, 0.0], [0.0, 10.247, 0.0], [0.0, 0.0, 25.0]], "atoms": ["O1 0.00 0.00 0.00", "O2 1.10 -0.57 0.75", "Ti3 0.20 1.17 -1.91", "H -0.65 -0.73 -0.05", "H 1.48 -1.20 0.09", "O 2.03 -2.29 -1.22", "O 0.21 2.82 -1.14", "O 0.19 2.13 -3.49", "O 2.10 0.67 -1.85", "O -1.71 0.67 -1.85", "O 0.20 -0.74 -2.73", "O -1.62 -2.28 -1.22", "Ti 2.07 -1.12 -2.70", "Ti 0.20 3.95 -2.58", "Ti -1.68 -1.13 -2.69", "Ti 2.08 -3.92 -2.08"]}, "run_times": ["the ground state of a slab in VASP, in PBEsol and then r²SCAN and then HSE06, with its answer to a field (148 atoms): 5,920 s on 16 vCPUs (AMD EPYC).", "a core hole of a slab in VASP, in PBEsol and then r²SCAN and then HSE06, 3 runs (148 atoms): 2,681 to 2,769 s each on 16 vCPUs (AMD EPYC)."]}